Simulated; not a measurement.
{"formula": "PbNi2ScO6", "space_group": "R3", "property": "relaxed structure and formation energy", "method": {"name": "r²SCAN+U (U = 2.4 eV on Ni)", "program": "dft", "known_error": "On oxides and halides with a U in our tests, it missed measured formation enthalpies by 0.03 eV per atom and volumes by 1% on average. Its competing phases and elements may have used any of our builds. Put on one zero, their energies agreed within 0.13 meV per atom in nine of ten, but about one magnetic run in fifty ended in another state."}, "notes": ["A learned potential took the relaxation's first steps, and DFT finished it. No distortion of lower symmetry was looked for, except any that an order of spins or orbitals brings, so the crystal may be unstable against one.", "The values with spin–orbit coupling rest on a further run, with no atom moved and the spins started along c. All the others leave it out. In our tests on four compounds of Pb, formation energies lay 0.12 eV per atom below measured enthalpies on average without the coupling, and 0.03 below with it.", "The hull is built from a list of measured and predicted phases of these elements, in the same method. Most of those were relaxed by a learned potential and then loosely by DFT, which in a few left the potential's cell as it was.", "The energies of the metals with a U, and of O₂, F₂ and Cl₂, each have a shift that is fitted to measured formation enthalpies.", "The states at the Fermi level are averaged over about 0.1 eV.", "A label such as Ni1 counts that element's sites, in the structure's order.", "The formation energy is relative to fcc Pb, Ni's fitted energy, hcp Sc (ferromagnetic in r²SCAN, unlike the real metal; the moments lower that metal by about 40 meV per Sc atom) and O₂'s fitted energy.", "Our list of phases has no other structure of this formula, so none was compared.", "r²SCAN+U can choose the wrong magnetic order, or give one to a crystal that really has none."], "caution": "Some of these results are doubtful; see the notes after them.", "structure": {"cell": {"a": 5.246, "c": 13.886}, "sites": [["Pb", "3a", 0, 0, 0], ["Ni", "3a", 0, 0, 0.209], ["Ni", "3a", 0, 0, 0.7119], ["Sc", "3a", 0, 0, 0.5022], ["O", "9b", 0.0445, 0.6929, 0.7828], ["O", "9b", 0.0591, 0.3566, 0.2809]], "relaxed_in": "r²SCAN+U (U = 2.4 eV on Ni)", "before_relaxation": {"source": "a calculated one from the Alexandria database", "space_group": "R3", "cell": {"a": 5.308, "c": 14.082}, "sites": [["Pb", "3a", 0, 0, 0], ["Ni", "3a", 0, 0, 0.2085], ["Ni", "3a", 0, 0, 0.7114], ["Sc", "3a", 0, 0, 0.5016], ["O", "9b", 0.042, 0.6898, 0.7817], ["O", "9b", 0.0591, 0.3586, 0.2793]]}}, "values": {"formation_energy_eV_per_atom": -1.755, "energy_above_hull_meV_per_atom": 56, "band_gap_eV": 0.0, "states_at_fermi_level_per_eV_per_atom": 0.18, "unenhanced_sommerfeld_coefficient_mJ_per_K2_per_mol_of_atoms": 0.43, "density_g_per_cm3": 7.01, "volume_Å3_per_atom": 11.03, "magnetic_order": "ferromagnetic", "kind_of_order_is_decided_in_this_method": true, "net_moment_μB_per_formula_unit": 3.0, "formation_energy_with_spin_orbit_eV_per_atom": -1.731, "band_gap_with_spin_orbit_eV": 0.0, "states_at_fermi_level_with_spin_orbit_per_eV_per_atom": 0.18, "dimensions_of_bonding": 3, "is_polar": true, "nearest_neighbours_Å": {"Ni–O": 2.0, "Sc–O": 2.07, "Pb–O": 2.13}, "neighbours": {"Pb": "6 O (3 at 2.13 and 3 at 2.26 Å) [PbO₆ octahedron, angles 75 to 109°]", "Ni1": "6 O (3 at 2.00 and 3 at 2.05 Å) [NiO₆ octahedron, angles 84 to 97°]", "Ni2": "6 O (3 at 2.00 and 3 at 2.05 Å) [NiO₆ octahedron, angles 81 to 98°]", "Sc": "6 O (3 at 2.07 and 3 at 2.19 Å) [ScO₆ octahedron, angles 75 to 108°]", "O1": "2 Ni at 2.00 and 2.05 Å, 1 Sc at 2.07 Å and 1 Pb at 2.26 Å", "O2": "2 Ni at 2.00 and 2.05 Å, 1 Pb at 2.13 Å and 1 Sc at 2.19 Å"}, "shortest_distances_of_other_pairs_Å": {"Pb–Ni": 2.9, "Ni–Sc": 2.91, "Ni–Ni": 3.79, "Pb–Sc": 3.79}, "lowest_mixture_of_other_formulas": [{"formula": "PbNiO3", "space_group": "R3c", "share_of_atoms": 0.5, "formation_energy_eV_per_atom": -1.15, "structure_is_from": "the Materials Project"}, {"formula": "Sc2O3", "space_group": "Ia-3", "share_of_atoms": 0.25, "formation_energy_eV_per_atom": -3.946, "structure_is_from": "the Materials Project"}, {"formula": "Ni7O8", "space_group": "Fm-3m", "share_of_atoms": 0.214, "formation_energy_eV_per_atom": -1.166, "structure_is_from": "our own calculations"}, {"formula": "O2", "share_of_atoms": 0.036}], "energy_above_that_mixture_meV_per_atom": 56}, "notes_on_the_results": {"notes": ["Through its 6 O, Pb shares a face with 1 Ni, edges with 3 Ni, and corners with 3 Ni and 6 Sc. Through its 6 O, Ni1 shares a face with 1 Pb, edges with 3 Sc, and corners with 3 Pb and 6 Ni (Ni–O–Ni 139 to 142°). Through its 6 O, Ni2 shares a face with 1 Sc, edges with 3 Pb, and corners with 6 Ni (Ni–O–Ni 139 to 142°) and 3 Sc. Through its 6 O, Sc shares a face with 1 Ni, edges with 3 Ni, and corners with 6 Pb and 3 Ni.", "The relaxed crystal is itself among the listed phases, one from Alexandria.", "The gap depends on the magnetic order: on the k-points of the final runs in r²SCAN+U, an order with opposed spins at +13.1 meV per Ni has a gap of about 0.5 eV, where the given order has none.", "The Ni ions lie on a symmetry axis and, by a rough count from the net moment, may have their d level partly filled, and no run started from a Jahn–Teller distortion that alternates from ion to ion. So r²SCAN+U could have missed a gap that needs such a distortion, or an order of the orbitals or charges.", "Occupations of the d shells' natural orbitals, out of 1 for each spin, with U = 2.4 eV on Ni: Ni1, majority 1.00 × 2, 0.99, 0.92 × 2 and minority 0.99 × 3, 0.19 × 2; Ni2, majority 1.00 × 2, 0.99, 0.93 × 2 and minority 0.99 × 3, 0.19 × 2.", "The electrons with a U may settle in several states, and this is the lowest that a search found in this cell.", "Its electrons could fill whole bands, but these overlap the next by at least 0.95 eV.", "The crystal comes out as a metal with its U, which suits insulators: a U favours moments, and an order of charges or orbitals that would open a gap can be missed."]}, "run_times": {"relaxation_and_ground_state": ["The learned potential PET-OMat, first guess at the structure, which DFT may not use (10 atoms): 11 s on 4 vCPUs (AMD EPYC).", "r²SCAN+U single point, 7 runs (10 atoms): from 5 s (4×4×4 k-mesh, spin-polarised, light settings) to 13 s (320 k-points, spin-polarised, light settings) on 4 vCPUs (AMD EPYC), summing to 57 s.", "r²SCAN+U single point, 18 runs (spin-polarised): from 5 s (10 atoms, 392 k-points, light settings) to 2.9 min (40 atoms, 256 k-points) on 16 vCPUs (AMD EPYC), summing to 8.8 min.", "r²SCAN+U search for the lowest filling of the orbitals, 3 runs (spin-polarised, light settings): from 7 s (10 atoms, 3×3×3 k-mesh) to 94 s (20 atoms, 12 k-points) on 4 vCPUs (AMD EPYC), summing to 1.9 min.", "r²SCAN+U relaxation, 7 runs (spin-polarised): from 12 s (10 atoms, 7×7×7 k-mesh, 6 steps) to 5.6 min (40 atoms, 256 k-points, 5 steps) on 16 vCPUs (AMD EPYC), summing to 15 min.", "r²SCAN+U single point with band energies, 2 runs (10 atoms, 1,024 k-points, spin-polarised): 13 s (bands at 22 k-points) and 23 s (bands at 350 k-points) on 16 vCPUs (AMD EPYC).", "r²SCAN+U single point with density of states (10 atoms, 196 k-points, 1,568-point k-mesh for the density of states, spin-polarised): 18 s on 16 vCPUs (AMD EPYC).", "r²SCAN+U+SOC single point with density of states (10 atoms, 196 k-points, 1,568-point k-mesh for the density of states): 33 s on 16 vCPUs (AMD EPYC).", "Together these used 6.8 vCPU-hours."]}}